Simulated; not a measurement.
{"material": "monolayer MoSi₂N₄ on Co(0001)", "family": "contacts to monolayer semiconductors", "design": {"channel": "MoSi2N4", "contact": "Co", "face": null}, "system": "monolayer MoSi₂N₄ on Co(0001)", "channel": "MoSi₂N₄", "contact": "Co", "contact_structure": "hcp", "contact_face": "(0001)", "method": "One unstrained sheet on a slab of the contact, relaxed in r²SCAN+rVV10 by our DFT code, with 0.1 eV of Gaussian smearing, from a structure that the learned potential PET-MAD had chosen and relaxed. The free sheet's HSE06 band edges, with spin–orbit shifts from r²SCAN in VASP, are placed by the electrostatic potential at the sheet's innermost atoms. The values are the cells' weighted mean.", "check_against_measurements": {"summary": "Against published spectra of 18 monolayers on clean conductors (such as those of Bruix et al.), hole barriers were 0.20 eV off (root mean square, and 0.64 at worst), and the change from one channel to another 0.13 eV off, while three monolayer transistors' electron barriers (Xing et al. and Liu et al.) were 0.16 to 0.63 eV under the calculated ones. The change from one contact to another is much less sure: in those spectra it was 0.23 eV off, no better than predicting no change (0.20), and in devices, mostly of thicker flakes that were calculated as one sheet, it was 0.34 eV off against 0.42, a gain that rests on one laboratory's series, with only 5 of 14 large calculated changes measured at half their size or more. One more measured contact gave no result, as its relaxation didn't settle. A later comparison, with one spectrum each of MoSSe, WSSe, PtTe₂, phosphorene, arsenene and PbI₂ (such as that of Sakano et al.), was worse: their hole barriers were 0.38 eV off (0.73 for phosphorene), and a change of channel 0.41 eV, against 0.73 for predicting none. Beyond those, only the dichalcogenides of Mo and W, PtSe₂, InSe and GaSe were compared. The other properties, the metallic compounds and most of the other contacts weren't.", "properties": {"electron barrier": {"bar": "missed, with an error of 0.23 eV in a change of contact in spectra, against 0.20 for predicting no change, though it met the bar in devices and, over all the spectra, for a change of channel", "least_change_taken_as_resolved": "0.45 eV"}, "hole barrier": {"bar": "missed, with an error of 0.23 eV in a change of contact in spectra, against 0.20 for predicting no change, though it met the bar in devices and, over all the spectra, for a change of channel", "least_change_taken_as_resolved": "0.45 eV"}}, "failed": {"a barrier's change between two contacts, against spectra": "an error in a change of 0.23 eV, against a bar of 0.40 and 0.20 for predicting no change, though it beat that against devices"}}, "limits": "This is an ideal, clean and static contact to an undoped sheet, unlike a metal that is evaporated straight onto one. The free sheet's edges are moved rigidly, which leaves out the contact's screening of the gap and the mixing of their states. Barriers read from transistors can be far lower. Only pure Fe, Co and Ni have spin, and no charge density wave is looked for, though a contact's free top layer can relax into one. The sheet can shift one thin slab's work function by up to about 0.3 eV.", "definitions": "The electron barrier is the sheet's conduction edge less the Fermi level, and the hole barrier the Fermi level less its valence edge. The spacing is between the two facing planes of atoms. The work of separation parts the two without letting either relax.", "free_sheet": {"structure": "MoSi₂N₄ type (α₁)", "lattice_A": [2.889, 2.889], "ionisation_energy_eV": 5.873, "electron_affinity_eV": 3.496}, "values": {"electron_barrier_eV": 0.381, "hole_barrier_eV": 1.996, "work_function_of_slab_underside_eV": 5.018, "vacuum_level_change_on_adding_sheet_eV": -1.142, "rigid_work_of_separation_J_per_m2": 0.468, "spacing_between_outer_planes_A": 3.09}, "cells": [{"contact_thickness": "5 planes", "contact_strains": [0.0156, 0.0156], "area_A2": 21.69, "weight": 0.5, "values": {"electron_barrier_eV": 0.363, "hole_barrier_eV": 2.014, "work_function_of_slab_underside_eV": 5.001, "vacuum_level_change_on_adding_sheet_eV": -1.141, "rigid_work_of_separation_J_per_m2": 0.466, "spacing_between_outer_planes_A": 3.081}, "largest_force_eV_per_A": 0.01, "structure_from_learned_potential": {"cell_A": [[0.0, 5.004, 0.0], [-4.334, -2.502, 0.0], [0.0, 0.0, 30.681]], "symbols": ["Mo", "N", "Si", "N", "N", "Si", "N", "Mo", "N", "Si", "N", "N", "Si", "N", "Mo", "N", "Si", "N", "N", "Si", "N", "Co", "Co", "Co", "Co", "Co", "Co", "Co", "Co", "Co", "Co", "Co", "Co", "Co", "Co", "Co", "Co", "Co", "Co", "Co", "Co"], "positions_A": [[-7.221, 2.502, 20.183], [-7.222, 4.171, 21.441], [-7.221, 4.17, 23.179], [-5.776, 3.336, 23.681], [-7.232, 4.176, 18.911], [-7.23, 4.172, 17.217], [-5.795, 3.346, 16.685], [-4.332, 2.502, 20.19], [-4.333, 4.171, 21.441], [-4.332, 4.17, 23.179], [-2.887, 3.336, 23.681], [-4.332, 4.16, 18.911], [-4.332, 4.161, 17.218], [-2.869, 3.345, 16.684], [-5.777, 5.004, 20.183], [-5.777, 6.673, 21.441], [-5.777, 6.672, 23.179], [-4.331, 5.839, 23.681], [-5.769, 6.679, 18.912], [-5.771, 6.676, 17.218], [-4.334, 5.816, 16.684], [-0.014, 2.646, 14.675], [-2.037, 1.19, 14.676], [0.0, 0.0, 14.488], [-2.286, -1.333, 14.676], [-3.612, -1.251, 12.716], [-1.445, 0.0, 12.716], [-3.612, 1.251, 12.716], [-1.445, 2.502, 12.716], [0.0, 2.502, 10.794], [-2.167, 1.251, 10.794], [0.0, 0.0, 10.794], [-2.167, -1.251, 10.794], [-3.612, -1.251, 8.862], [-1.445, 0.0, 8.862], [-3.612, 1.251, 8.862], [-1.445, 2.502, 8.862], [0.0, 2.502, 7.0], [-2.167, 1.251, 7.0], [0.0, 0.0, 7.0], [-2.167, -1.251, 7.0]]}, "structure_after_dft": {"cell_A": [[0.0, 5.004, 0.0], [-4.334, -2.502, 0.0], [0.0, 0.0, 30.681]], "symbols": ["Mo", "N", "Si", "N", "N", "Si", "N", "Mo", "N", "Si", "N", "N", "Si", "N", "Mo", "N", "Si", "N", "N", "Si", "N", "Co", "Co", "Co", "Co", "Co", "Co", "Co", "Co", "Co", "Co", "Co", "Co", "Co", "Co", "Co", "Co", "Co", "Co", "Co", "Co"], "positions_A": [[-7.215, 2.507, 20.703], [-7.215, 4.175, 21.948], [-7.215, 4.175, 23.682], [-5.771, 3.341, 24.178], [-7.216, 4.176, 19.458], [-7.215, 4.175, 17.725], [-5.772, 3.342, 17.235], [-4.326, 2.507, 20.704], [-4.326, 4.175, 21.948], [-4.326, 4.175, 23.682], [-2.881, 3.341, 24.178], [-4.326, 4.174, 19.458], [-4.326, 4.175, 17.725], [-2.88, 3.342, 17.235], [-5.77, 5.009, 20.703], [-5.77, 6.677, 21.948], [-5.77, 6.677, 23.682], [-4.326, 5.843, 24.178], [-5.77, 6.678, 19.459], [-5.77, 6.677, 17.725], [-4.326, 5.842, 17.235], [0.0, 2.527, 14.158], [-2.146, 1.239, 14.158], [-0.0, -0.0, 14.14], [-2.188, -1.263, 14.159], [-3.612, -1.251, 12.245], [-1.445, 0.0, 12.245], [-3.612, 1.251, 12.245], [-1.445, 2.502, 12.245], [0.0, 2.502, 10.245], [-2.167, 1.251, 10.245], [0.0, 0.0, 10.245], [-2.167, -1.251, 10.245], [-3.612, -1.251, 8.238], [-1.445, 0.0, 8.238], [-3.612, 1.251, 8.238], [-1.445, 2.502, 8.238], [0.0, 2.502, 6.327], [-2.167, 1.251, 6.327], [0.0, 0.0, 6.327], [-2.167, -1.251, 6.327]]}}, {"contact_thickness": "6 planes", "contact_strains": [0.0156, 0.0156], "area_A2": 21.69, "weight": 0.5, "values": {"electron_barrier_eV": 0.399, "hole_barrier_eV": 1.978, "work_function_of_slab_underside_eV": 5.035, "vacuum_level_change_on_adding_sheet_eV": -1.143, "rigid_work_of_separation_J_per_m2": 0.47, "spacing_between_outer_planes_A": 3.099}, "largest_force_eV_per_A": 0.017, "structure_from_learned_potential": {"cell_A": [[0.0, 5.004, 0.0], [-4.334, -2.502, 0.0], [0.0, 0.0, 32.603]], "symbols": ["Mo", "N", "Si", "N", "N", "Si", "N", "Mo", "N", "Si", "N", "N", "Si", "N", "Mo", "N", "Si", "N", "N", "Si", "N", "Co", "Co", "Co", "Co", "Co", "Co", "Co", "Co", "Co", "Co", "Co", "Co", "Co", "Co", "Co", "Co", "Co", "Co", "Co", "Co", "Co", "Co", "Co", "Co"], "positions_A": [[-7.22, 2.502, 22.105], [-7.221, 4.17, 23.363], [-7.22, 4.169, 25.101], [-5.775, 3.336, 25.603], [-7.231, 4.176, 20.833], [-7.229, 4.172, 19.139], [-5.795, 3.346, 18.607], [-4.331, 2.501, 22.111], [-4.332, 4.17, 23.363], [-4.331, 4.17, 25.101], [-2.886, 3.336, 25.603], [-4.331, 4.16, 20.833], [-4.331, 4.161, 19.139], [-2.868, 3.345, 18.606], [-5.776, 5.004, 22.105], [-5.776, 6.672, 23.363], [-5.776, 6.671, 25.101], [-4.33, 5.838, 25.603], [-5.768, 6.679, 20.833], [-5.771, 6.676, 19.139], [-4.333, 5.815, 18.606], [-0.013, 2.645, 16.597], [-2.036, 1.19, 16.598], [0.001, 0.0, 16.41], [-2.285, -1.334, 16.598], [-3.612, -1.251, 14.637], [-1.445, 0.0, 14.637], [-3.612, 1.251, 14.637], [-1.445, 2.502, 14.637], [0.0, 2.502, 12.716], [-2.167, 1.251, 12.716], [0.0, 0.0, 12.716], [-2.167, -1.251, 12.716], [-3.612, -1.251, 10.793], [-1.445, 0.0, 10.793], [-3.612, 1.251, 10.793], [-1.445, 2.502, 10.793], [0.0, 2.502, 8.863], [-2.167, 1.251, 8.863], [0.0, 0.0, 8.863], [-2.167, -1.251, 8.863], [-3.612, -1.251, 7.0], [-1.445, 0.0, 7.0], [-3.612, 1.251, 7.0], [-1.445, 2.502, 7.0]]}, "structure_after_dft": {"cell_A": [[0.0, 5.004, 0.0], [-4.334, -2.502, 0.0], [0.0, 0.0, 32.603]], "symbols": ["Mo", "N", "Si", "N", "N", "Si", "N", "Mo", "N", "Si", "N", "N", "Si", "N", "Mo", "N", "Si", "N", "N", "Si", "N", "Co", "Co", "Co", "Co", "Co", "Co", "Co", "Co", "Co", "Co", "Co", "Co", "Co", "Co", "Co", "Co", "Co", "Co", "Co", "Co", "Co", "Co", "Co", "Co"], "positions_A": [[-7.218, 2.503, 22.704], [-7.218, 4.171, 23.948], [-7.218, 4.171, 25.683], [-5.773, 3.337, 26.179], [-7.218, 4.172, 21.459], [-7.217, 4.172, 19.724], [-5.774, 3.338, 19.234], [-4.328, 2.503, 22.704], [-4.328, 4.171, 23.948], [-4.328, 4.171, 25.683], [-2.884, 3.337, 26.179], [-4.328, 4.17, 21.459], [-4.328, 4.172, 19.725], [-2.882, 3.338, 19.234], [-5.773, 5.005, 22.704], [-5.772, 6.674, 23.948], [-5.773, 6.673, 25.683], [-4.328, 5.839, 26.179], [-5.772, 6.674, 21.459], [-5.773, 6.674, 19.725], [-4.328, 5.838, 19.234], [0.0, 2.523, 16.139], [-2.149, 1.241, 16.139], [0.0, 0.0, 16.124], [-2.185, -1.261, 16.14], [-3.612, -1.251, 14.235], [-1.445, 0.0, 14.235], [-3.612, 1.251, 14.235], [-1.445, 2.502, 14.235], [0.0, 2.502, 12.184], [-2.167, 1.251, 12.184], [0.0, 0.0, 12.184], [-2.167, -1.251, 12.184], [-3.612, -1.251, 10.24], [-1.445, 0.0, 10.24], [-3.612, 1.251, 10.24], [-1.445, 2.502, 10.24], [0.0, 2.502, 8.186], [-2.167, 1.251, 8.186], [0.0, 0.0, 8.186], [-2.167, -1.251, 8.186], [-3.612, -1.251, 6.281], [-1.445, 0.0, 6.281], [-3.612, 1.251, 6.281], [-1.445, 2.502, 6.281]]}}], "run_times": ["starting structure from the learned potential PET-MAD, 2 runs (41 to 45 atoms): 39 to 46 s each on 16 vCPUs (AMD EPYC, Intel Xeon).", "r²SCAN+rVV10 relaxation in our DFT code, 2 runs (41 to 45 atoms): 1,042 to 2,119 s each on 16 vCPUs (AMD EPYC, Intel Xeon).", "r²SCAN+rVV10 single point in our DFT code, 2 runs (41 to 45 atoms): 582 to 1,164 s each on 60 vCPUs (AMD EPYC, Intel Xeon).", "r²SCAN+rVV10 single points on the whole and its two parts in our DFT code, 2 runs (41 to 45 atoms): 761 to 951 s each on 16 vCPUs (AMD EPYC, Intel Xeon)."]}